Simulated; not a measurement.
{"material": "amorphous Al₀.₈Ti₀.₂O₁.₆ on monolayer MoSe₂", "family": "amorphous insulators on monolayer channels", "design": {"channel": "MoSe2", "host": "Al", "guest": "Ti", "share": 0.2, "nitrogen": 0}, "what": "band alignment of amorphous Al₀.₈Ti₀.₂O₁.₆ and monolayer MoSe₂, as the mean of 14 stacks", "method": "A stack is periodic, with one perfect trigonal prismatic sheet of 12 formula units between the two faces of a film of the insulator. The film was melted and quenched alone by the learned potential PET-MAD, with every mass set to 25 u, and four hydrogens on each face, which extra anions balance (two H₂O in an oxide). Restraints kept it within 21 Å, the anions apart, and each hydrogen on an anion near its face. That potential, with D3's dispersion, laid the sheet on the film and set the stack's height. Then r²SCAN+rVV10 relaxed its atoms for up to about eight steps at Γ, and r²SCAN at one other k-point lined up the sheet and the film's middle by the potentials at their atoms. The insulator's edges are medians over 6 cells of the glass alone, which PET-MAD quenched and r²SCAN relaxed. They are from PBE0 with 1/ε∞ of exact exchange, in one snapshot of PET-MAD's zero-point and 300 K vibrations. The sheet is cut from the 2H crystal, as r²SCAN+rVV10 relaxes that. Its edges are the free sheet's in HSE06, each moved as spin–orbit coupling moves r²SCAN's. The code is our DFT code, but for the crystal, the spin–orbit shifts and the glass's ε∞, which are VASP's. VASP is version 6.6.1, in our patched build r9 for the channel, and our patched build r10 for the permittivity. Stacks and cells of the glass are tested by their structures, with limits of our own, and those that fail are left out of the means. A stack fails if its film flew apart in the melt, if its film is polarised, if it holds a molecule of N₂, or if it partly crystallised. A cell of the glass fails for either of the last two reasons, and also counts as partly crystallised if neighbouring cations' bond-order vectors q₆ overlap by over 0.5 on average. One with a bond between two anions is also run in r²SCAN on 2×2×2 k-points, and fails unless it has a gap of at least 0.5 eV there. Any that fail several tests are counted under only one. The method's own check against measurements was made without these tests. A film counts as polarised if its ions' formal charges, such as −2 for O, add up to a dipole of over 15 e Å, or if its potential varies by over 1 eV with depth. That potential is r²SCAN's at the atoms, less the bulk glass's, averaged over each of six layers 3 Å deep, and without the part that the two surfaces share in the median of this design's films. PET-MAD gives forces in two ways, as the gradient of its energy and by a quicker direct prediction, which needn't agree with it. The glass alone was quenched with the gradient. The stacks, and the glasses in the method's own check against measurements, were quenched with the direct forces. The optical permittivity is from r²SCAN in VASP.", "check_against_measurements": {"summary": "This method failed its check, against 20 barriers for holes by photoemission on MoS₂ and WS₂ of one or more layers. A change of insulator was 1.31 eV off (root mean square), where 0.5 was allowed and predicting no change gives 1.28. The values were 1.0 eV off, and the worst, one each of TiO₂ and ZnO, 2.5 eV. Three changes of channel on silica were 0.95 eV off, against 0.57. Six conduction edges by internal photoemission were from 0.4 eV too low to 1.4 eV too high. These figures are from before hydrogen was tethered to the anions in the melt. The channel's gap, which the barrier for electrons subtracts, is unchecked, as are the density, the permittivity and the bonds.", "properties": {}}, "caveats": ["A stack has a gap if r²SCAN gives it over 0.3 eV at its one k-point. The others are averaged in, and the mean is unsound if they are the majority.", "By our own rule, a cell is partly crystallised if its cations' strongest Bragg peak is over half a perfect crystal's. Glassy ones have 0.15 to 0.4 of it, and some lie between.", "The hybrid's gaps of these glasses can miss those of real films by about 2 eV either way. Silica's is 9.9 eV against a measured 8.9 (Afanas'ev and Stesmans, 2000).", "The quick quench leaves defects in some films, such as molecules of water, or silicon with under four anions."], "caution": "Some of these results are doubtful; see the notes after them.", "percent_of_stacks_with_a_gap": 100.0, "channel_gap_ev": 1.799, "values": {"electron_barrier_ev": 1.36, "hole_barrier_ev": 3.404, "insulator_gap_ev": 6.563, "density_g_cm3": 3.134, "optical_permittivity": 3.111}, "standard_errors_of_sampling": {"electron_barrier_ev": 0.148, "hole_barrier_ev": 0.124, "insulator_gap_ev": 0.189, "density_g_cm3": 0.041, "optical_permittivity": 0.051}, "standard_deviation_between_stacks_ev": 0.345, "with_the_glass_edges_from": {"r2scan": {"electron_barrier_ev": 0.197, "hole_barrier_ev": 1.875}, "hse06": {"electron_barrier_ev": 0.725, "hole_barrier_ev": 2.689}, "dielectric_dependent_pbe0_at_rest": {"electron_barrier_ev": 1.402, "hole_barrier_ev": 3.487}}, "tests_of_the_structures": {"stacks": {"calculated": 16, "passed": 14, "polarised": 2}, "cells_of_the_glass": {"calculated": 6, "passed": 6}}, "estimate_for_four_sheets": {"how": "No such stack was calculated. Four free sheets' edges are placed by the potentials at their outermost sheet's atoms, in the monolayer's line-up. They are from a 6×6 k-mesh, which can widen the gap by about 0.1 eV.", "electron_barrier_ev": 1.399, "hole_barrier_ev": 3.625, "channel_gap_ev": 1.539}, "definitions": "The barrier for holes is the channel's valence edge less the insulator's, and that for electrons is the insulator's conduction edge less the channel's. By our own rule, the glass's valence edge passes over one filled level for every 20 anions, which in oxides usually puts it 0.2 to 0.7 eV under the highest, and with nitrogen can put it further. Its conduction edge passes over up to as many empty levels that are spread over fewer than ten atoms.", "notes_on_the_results": {"caveats": ["The barriers rest on the dipoles of the film's faces, which the potential and the assumed amount of hydrogen set, and the standard errors leave that out. The potential feels no long-range field, and nothing keeps a film unpolarised. So a stack's barriers are for the film's middle, between faces whose own can differ by up to 1 eV in the stacks that count. An insulator that is grown on a sheet may meet it quite differently, and its screening of the sheet's gap isn't included."]}, "run_times": ["r²SCAN and HSE06 on the channel in our DFT code, 2 runs (3 to 12 atoms): 10 to 58 s each on 16 vCPUs (AMD EPYC).", "melt and quench of the film with PET-MAD, 16 runs (155 atoms): 1,010 to 2,825 s each on 4 vCPUs (AMD EPYC, Intel Xeon).", "relaxation of the sheet on the film with PET-MAD and D3, 16 runs (191 atoms): 685 to 983 s each on 4 vCPUs (AMD EPYC).", "r²SCAN+rVV10 relaxation of the stack in our DFT code, 16 runs (191 atoms): 87 to 249 s each on 16 vCPUs (AMD EPYC, Intel Xeon).", "melt, quench and vibrations of the glass with PET-MAD, on its energy's gradient, 6 runs (117 atoms): 2,584 to 2,956 s each on 4 vCPUs (Intel Xeon).", "r²SCAN relaxation of the glass in our DFT code, 6 runs (117 atoms): 108 to 408 s each on 16 vCPUs (AMD EPYC, Intel Xeon).", "levels of the glass in our DFT code, once with HSE06 and twice with dielectric-dependent PBE0, 6 runs (117 atoms): 160 to 321 s each on 16 vCPUs (AMD EPYC, Intel Xeon)."]}